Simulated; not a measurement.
{"formula": "YbO(OH)", "space_group": "P2_1/m", "property": "Bader charges", "method": {"name": "r²SCAN, with Bader's analysis of the density", "program": "our DFT code", "known_error": "In our tests on over 100 crystals, our DFT code's and VASP's mean charges of an element differed by 0.01 e in the median, and by about 0.3 e at most, in perchlorates, where our DFT code's match a calculation with all the electrons."}, "notes": ["Sites are numbered by element in the order of the structure's list, and are given only where an element's atoms differ by 0.05 e or more.", "A Bader charge is not an oxidation state: in a salt it's usually smaller, and in an alloy it also counts how the atoms share the space.", "Our own script averages the atoms' charges, and gives any maximum of the density on a bond between two like atoms of a non-metal or metalloid to those atoms.", "The values leave out spin–orbit coupling.", "The remaining notes are on the crystal's structure and ground state.", "r²SCAN binds trivalent Yb too weakly, by about 0.6 eV for each Yb atom beyond its usual error, and divalent YbCl₂ by 0.4, in our tests against measurement. It also puts Yb's filled 4f levels too high, which narrows the gap of a compound of divalent Yb or closes it.", "Beside the open 4f shell of trivalent Ce, Eu or Yb, the gap in r²SCAN usually opens at the 4f levels, and was 4 to 8 times too narrow in our tests on five oxides.", "With spin–orbit coupling a gap in r²SCAN is usually too narrow, so it needn't be nearer the real one than the gap without.", "r²SCAN can choose the wrong magnetic order, or give one to a crystal that really has none."], "caution": "The crystal's structure or ground state is in some doubt; see the notes after the results.", "values": {"mean_charges_e": {"Yb": 2.16, "O": -1.36, "H": 0.56}, "charges_of_unlike_sites_e": {"O1": -1.4, "O2": -1.32}, "mean_basin_volumes_Å3": {"Yb": 12.2, "O": 13.7, "H": 2.4}}, "structure": {"cell": {"a": 4.26, "b": 3.563, "c": 5.839, "beta": 109.07}, "sites": [["Yb", "2e", 0.1696, 0.25, 0.3116], ["O", "2e", 0.7335, 0.25, 0.4453], ["O", "2e", 0.7512, 0.25, 0.9365], ["H", "2e", 0.5186, 0.25, 0.9188]], "relaxed_in": "r²SCAN", "starting_structure": "a calculated one from the Materials Project"}, "ground_state": {"method": "r²SCAN", "program": "our DFT code", "energy_above_hull_meV_per_atom": 0, "magnetic_order": "antiferromagnetic", "kind_of_order_is_decided_in_this_method": false}, "notes_on_the_results": {"notes": ["The remaining notes are on the crystal's structure and ground state.", "Learned potentials relaxed some other structures of this formula and put them higher, and DFT didn't calculate them, so one may still be lower.", "The magnetic order is undecided, since the lowest states are too close to rank with confidence."]}, "run_times": {"this_property": ["Our DFT code, r²SCAN single point with Bader charges (16 atoms, 252 k-points, spin-polarised): 50 s on 16 vCPUs (AMD EPYC)."]}}